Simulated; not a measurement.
{"material": "amorphous As₂₂Se₇₈", "family": "selector and phase-change alloys", "design": {"base": "Se", "second": "As", "second_percent": 22, "third": null, "third_percent": 0, "fourth": null, "fourth_percent": 0}, "nominal_atomic_percent": {"As": 22.0, "Se": 78.0}, "method": "One cell of this glass, which learned potentials quenched from the melt and DFT then relaxed. One cell's values scatter about the glass's. The melts were cooled under a load, which was chosen to bring six trial glasses near their measured densities. So fast a quench leaves more disorder than a real glass has, and the composition may really crystallise or unmix. VASP then calculated the cells in r²SCAN+rVV10 at one k-point, without spin. A cell counts as relaxed if no force is over 0.15 eV/Å. A learned potential proposes how the ions follow a strain or a field, and directions in which it slides are pinned. That can leave one cell's modulus a fifth too high. The moduli are Voigt's averages, an upper bound. Neighbours are counted within 0.4 Å of the sum of their covalent radii but not across four-membered rings, and their means are over the atoms. The mean bond length averages each kind of bond's median. The formation energy is from the elements' crystals and molecules, whose runs had their own cutoff and k-meshes, with no correction. The electrons' responses are plain r²SCAN's. The spectrum is of independent electrons on a finer mesh, with the empty bands raised by HSE06's shift. Tauc's line is fitted where α is 100,000 to 400,000 per cm. The index is at 1550 nm, from that spectrum alone. The index leaves out the defects' absorption, below the Tauc gap or under 0.25 eV in r²SCAN. A nearly gapless cell's index can be a fifth from the others'.", "check_against_measurements": {"summary": "Against measurements on chalcogenide films and glasses, this method's mean error, and its root-mean-square error in a change, were: density 3% low and 4% (32 cases, and 1 with no value); Young's modulus 14% low and 20% (32 cases); index 7% high and 11% (18 cases); dielectric constant κ 4% high and 24% (8 cases, and 2 with no value); Tauc gap 22% low and 29% (27 cases). Over amorphous materials of all sorts, they were 1% high and 2% for 50 bond lengths, and 1% high and 13% for 53 coordination numbers. Between like materials the Tauc gap did no better than predicting no change. There were too few cases to judge dielectric constant κ. No formation energy or thermal conductivity was compared.", "properties": {"density": {"bar": "met", "least_change_taken_as_resolved": "10%"}, "Young's modulus": {"bar": "missed, with an error in a change of 20%, against a bar of 13% and 44% for predicting no change", "least_change_taken_as_resolved": "22%"}, "refractive index": {"bar": "missed, with an error in a change of 11%, against a bar of 3.5% and 22% for predicting no change", "least_change_taken_as_resolved": "13%"}, "mean bond length": {"bar": "missed, with an error in a change of 2.7% among films, against a bar of 2% and 22% for predicting no change", "least_change_taken_as_resolved": "4%"}, "mean coordination number": {"bar": "missed, with an error in a change of 13% (15% among films), against a bar of 10% and 69% for predicting no change", "least_change_taken_as_resolved": "17%"}}, "failed": {"Tauc gap, between like materials": "an error in a change of 29%, against a bar of 9% and 24% for predicting no change"}}, "atoms_in_the_cell": {"As": 22, "Se": 78}, "density_g_per_cm3": 4.256, "youngs_modulus_gpa": 12.137, "mean_coordination": 2.22, "mean_bond_length_angstrom": 2.397, "formation_energy_ev_per_atom": 0.024, "bulk_modulus_gpa": 9.306, "shear_modulus_gpa": 4.731, "failures": [], "structure_from_the_learned_potential": {"cubic_cell_side_angstrom": 14.435, "positions_angstrom": {"As": [[6.015, 10.738, 5.512], [6.584, 5.084, 1.724], [11.863, 6.821, 2.818], [2.352, 10.201, 13.213], [13.96, 9.469, 8.888], [5.328, 4.252, 5.458], [10.933, 12.485, 14.372], [0.044, 1.323, 4.938], [9.476, 10.549, 11.192], [5.467, 2.279, 0.052], [0.599, 6.433, 5.814], [2.48, 0.581, 12.875], [6.641, 10.436, 8.964], [4.667, 13.623, 1.458], [12.439, 3.694, 6.684], [3.167, 1.89, 3.832], [10.304, 14.315, 10.898], [8.706, 3.467, 6.444], [11.7, 13.727, 5.804], [3.294, 9.927, 2.203], [8.988, 7.15, 9.474], [0.234, 1.346, 10.382]], "Se": [[11.282, 11.429, 6.343], [9.973, 9.34, 9.159], [9.554, 11.059, 4.801], [0.989, 1.726, 2.765], [6.26, 7.461, 1.719], [2.283, 11.802, 3.391], [0.821, 12.126, 7.251], [2.931, 5.19, 12.541], [9.605, 7.366, 12.766], [2.42, 2.237, 9.823], [7.85, 4.861, 14.101], [6.565, 5.636, 12.301], [12.073, 9.208, 2.849], [9.806, 2.173, 8.147], [14.362, 12.306, 13.158], [6.571, 1.617, 9.891], [10.657, 3.666, 5.067], [13.07, 7.835, 6.021], [9.61, 0.913, 1.596], [10.873, 9.343, 12.761], [13.761, 13.443, 4.611], [6.167, 11.916, 0.711], [5.376, 7.654, 3.868], [2.221, 1.008, 5.888], [13.472, 3.395, 10.408], [4.355, 8.859, 13.589], [6.157, 0.962, 1.983], [1.621, 8.571, 8.01], [11.274, 12.07, 10.743], [4.871, 0.418, 13.074], [10.534, 6.112, 11.009], [9.494, 7.196, 2.954], [8.573, 5.008, 3.093], [3.448, 0.144, 9.431], [13.975, 8.519, 11.094], [13.021, 11.292, 0.359], [3.188, 2.791, 0.733], [6.043, 10.035, 12.499], [12.132, 0.465, 12.383], [8.426, 13.975, 12.38], [12.094, 2.766, 12.36], [8.552, 2.852, 10.015], [14.332, 0.724, 8.059], [6.165, 8.697, 10.536], [1.392, 9.348, 0.846], [10.537, 2.793, 0.525], [7.812, 12.251, 5.916], [6.447, 8.949, 7.093], [11.367, 13.832, 1.859], [4.358, 11.199, 8.857], [12.28, 6.337, 0.459], [12.08, 5.814, 7.903], [1.772, 10.099, 6.238], [3.04, 7.974, 3.625], [2.068, 5.772, 9.44], [4.731, 12.361, 6.86], [13.952, 4.448, 4.901], [8.039, 12.004, 2.229], [0.667, 11.489, 9.485], [4.852, 4.087, 11.765], [7.84, 1.736, 4.973], [13.736, 4.562, 0.945], [3.19, 4.283, 4.392], [12.331, 13.901, 8.157], [3.254, 5.119, 0.422], [1.624, 13.408, 0.068], [2.749, 13.233, 11.271], [1.791, 8.362, 11.745], [9.409, 10.751, 0.801], [4.266, 13.007, 3.786], [0.865, 4.846, 7.643], [4.122, 6.373, 8.43], [7.244, 13.822, 10.351], [12.258, 3.226, 2.14], [5.085, 4.319, 7.911], [9.862, 6.407, 7.343], [13.986, 9.337, 4.348], [5.664, 1.878, 5.869]]}}, "structure_relaxed_by_dft": {"cubic_cell_side_angstrom": 14.496, "positions_angstrom": {"As": [[6.135, 10.54, 5.768], [6.894, 5.192, 1.331], [12.197, 6.998, 2.609], [2.206, 10.275, 13.13], [14.035, 9.574, 8.81], [5.24, 4.189, 5.574], [11.001, 12.759, 0.054], [14.377, 1.182, 5.069], [9.668, 10.302, 11.624], [5.148, 2.581, 0.173], [0.525, 6.442, 5.713], [2.406, 0.665, 12.917], [6.759, 10.488, 9.265], [4.761, 13.975, 1.721], [12.439, 3.777, 6.745], [2.966, 1.858, 3.892], [10.191, 13.986, 10.777], [8.743, 3.316, 6.75], [11.726, 13.567, 6.067], [3.472, 10.427, 1.907], [9.054, 7.135, 9.603], [0.114, 1.276, 10.417]], "Se": [[11.294, 11.224, 6.319], [10.245, 9.248, 9.526], [9.606, 11.023, 4.706], [0.79, 1.625, 2.878], [6.759, 7.512, 0.756], [2.583, 12.025, 3.562], [1.377, 12.17, 7.472], [2.655, 5.153, 12.542], [9.608, 7.06, 13.005], [2.251, 2.274, 9.809], [7.824, 4.473, 13.638], [6.366, 5.501, 12.083], [12.268, 9.384, 2.786], [9.977, 1.945, 8.303], [14.414, 12.499, 13.148], [6.599, 1.595, 9.945], [10.569, 3.779, 5.241], [13.136, 7.941, 6.003], [9.495, 0.932, 1.651], [10.987, 8.991, 13.178], [13.745, 13.379, 4.757], [6.381, 12.646, 0.547], [6.242, 8.419, 2.867], [2.127, 0.941, 5.971], [13.425, 3.346, 10.292], [4.156, 8.886, 13.649], [6.058, 1.475, 2.137], [1.646, 8.525, 8.055], [11.433, 11.896, 11.224], [4.772, 0.596, 13.311], [10.499, 5.943, 11.121], [9.777, 7.321, 2.783], [8.72, 5.23, 2.912], [3.461, 0.279, 9.446], [13.767, 8.648, 11.022], [13.08, 11.492, 0.328], [2.81, 2.909, 0.778], [5.98, 10.061, 12.794], [11.993, 0.429, 12.155], [8.364, 13.883, 12.367], [11.992, 2.758, 12.174], [8.697, 2.543, 10.207], [14.315, 0.397, 8.182], [6.417, 8.73, 10.868], [1.389, 9.751, 0.91], [10.292, 2.723, 0.343], [7.902, 12.127, 5.956], [6.641, 8.895, 7.437], [11.376, 14.072, 2.003], [4.455, 11.151, 9.037], [12.972, 6.761, 0.328], [12.167, 5.928, 7.956], [1.989, 10.052, 6.332], [3.913, 8.365, 3.128], [1.882, 5.745, 9.41], [4.981, 12.304, 7.085], [13.835, 4.495, 4.842], [8.036, 12.219, 2.235], [0.83, 11.438, 9.601], [4.57, 4.001, 11.784], [7.827, 1.756, 5.134], [13.655, 4.51, 0.744], [3.15, 4.274, 4.422], [12.52, 13.367, 8.366], [2.935, 5.215, 0.374], [1.657, 13.442, 0.013], [2.808, 13.42, 11.29], [1.433, 8.331, 11.91], [9.458, 10.959, 0.876], [4.704, 12.996, 3.954], [0.833, 4.811, 7.527], [4.046, 6.288, 8.579], [6.904, 13.774, 10.563], [11.869, 3.669, 1.921], [4.918, 4.196, 8.014], [9.94, 6.51, 7.437], [14.118, 9.435, 4.384], [5.624, 1.825, 5.973]]}}, "run_times": ["melt and quench on a learned NEP in LAMMPS, and an anneal on PET-MAD-S 1.6, 6 runs (100 atoms): 903 to 1,246 s each on 4 vCPUs (AMD EPYC).", "r²SCAN+rVV10 relaxation in VASP, 6 runs (100 atoms): 630 to 1,964 s each on 16 vCPUs (AMD EPYC, Intel Xeon).", "r²SCAN response to a field in VASP, 4 runs (100 atoms): 1,509 to 1,774 s each on 16 vCPUs (AMD EPYC).", "r²SCAN+rVV10 force constants in VASP, 4 runs (100 atoms): 351 to 627 s each on 16 vCPUs (AMD EPYC, Intel Xeon).", "r²SCAN+rVV10 elastic constants in VASP, 6 runs (100 atoms): 636 to 1,133 s each on 16 vCPUs (AMD EPYC).", "HSE06 levels in VASP, 4 runs (100 atoms): 142 to 315 s each on 16 vCPUs (AMD EPYC, Intel Xeon).", "r²SCAN optical spectrum in VASP, 4 runs (100 atoms): 361 to 543 s each on 16 vCPUs (AMD EPYC, Intel Xeon)."]}